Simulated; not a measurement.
{"formula": "MgSiP2", "space_group": "I-42d", "property": "barrier to an ion's migration", "of": {"ion": "Mg", "charge": 2, "mechanism": "interstitial", "path": "the easiest"}, "method": {"name": "r²SCAN in a supercell, on paths from nudged elastic bands in the learned potential PET-MAD", "program": "The DFT code, with UPET 0.3.1 and ASE 3.30 for the paths", "known_error": "For insulators' own interstitials we have compared only four barriers with measurements, and plain r²SCAN was 0.2 to 0.4 eV too low for F in three fluorites, and 0.06 for Ag in AgBr."}, "notes": ["The barrier is the least energy, above the lowest form of one isolated interstitial, at which the hops that were found join into an endless path. The energy to make the interstitial, its binding to other defects, and zero-point motion are left out.", "The supercell has 64 atoms and repeats every 11.4 Å, with the crystal's lattice held. The interstitial is made by adding Mg²⁺, against a uniform background charge, so no polaron goes with it.", "The potential's own values and the hops' lengths come from structures that the learned potential PET-MAD relaxed and DFT didn't. The potential was trained on r²SCAN, and has no notion of charge.", "Fixed settings of the search for hops, unless a run says otherwise: BFGS relaxes the defect's forms to 0.015 eV/Å or for 150 steps, whichever comes first. A band starts with 5 to 9 images between its ends, and has springs of 1 eV/Å² and the improved tangent. FIRE moves it to 0.3 eV/Å or for 25 steps, and then, with its top image climbing and looser limits for the others, to 0.04 eV/Å or for 80 steps. A band that passes a resting place is split there. A top image that hasn't settled is then moved on its own, by BFGS. A hop is given up if its ends relax to other places, if over 0.12 eV/Å is left on its top image, or if an atom jumps over 2.2 Å between images. In a larger cell BFGS relaxes each form and saddle to 0.01 eV/Å or for 110 steps, with a saddle kept from moving along its band. Any band still running 120 minutes into the search is stopped, and so is any relaxation at 180 minutes.", "Fixed settings of DFT's correction of a hop: it takes up to 10 quasi-Newton steps, which start from the potential's force constants and move no atom over 0.2 Å. They end once the next is predicted to change the energy by under 0.02 eV, or 0.06 after the last that is allowed, and that change is added. A saddle whose first forces reach 0.15 eV/Å (rms) is also tested by a step off it, if any step is left.", "The remaining notes are on the crystal's structure and ground state.", "The gap in r²SCAN is typically 20 to 30% too narrow, by our tests."], "caution": "Some of these results are doubtful; see the notes after them.", "values": {"barrier_eV": 0.27, "path_crosses_the_crystal": "in all three directions", "hops_calculated_in_DFT": [{"between": "form B and form C", "length_Å": 1.41, "saddle_above_the_lowest_form_eV": 0.26}, {"between": "form B and form C", "atoms_move_by_Å": [1.76, 0.96], "saddle_above_the_lowest_form_eV": 0.27}, {"between": "form A and form C", "atoms_move_by_Å": [1.76, 1.55], "saddle_above_the_lowest_form_eV": 0.3}, {"between": "form A and form C", "atoms_move_by_Å": [1.81, 1.41], "saddle_above_the_lowest_form_eV": 0.3}], "energy_above_the_lowest_form_eV": {"form A": 0.0, "form B": 0.2, "form C": 0.23}, "neighbours_of_the_ion_that_moves_farthest": {"at_the_limiting_saddle": "3 P at 2.41 to 2.69 Å, 1 more P at 3.07 Å and 1 Si at 3.10 Å", "nearest_other_atom_there": "Mg at 2.78 Å", "nearest_P_there_had_they_not_moved": "2.14 to 2.78 Å", "nearest_P_when_it_is_on_its_lattice_site": "4 at 2.54 Å"}, "by_the_learned_potential_alone": {"barrier_without_size_correction_eV": 0.24, "energies_along_the_limiting_hop_without_size_correction_eV": [0.18, 0.21, 0.24, 0.24, 0.22, 0.21, 0.19], "limiting_hop_bows_by_Å": 0.2}}, "structure": {"cell": {"a": 5.722, "c": 10.192}, "sites": [["Mg", "4a", 0, 0, 0], ["Si", "4b", 0, 0, 0.5], ["P", "8d", 0.2927, 0.25, 0.125]], "relaxed_in": "r²SCAN", "starting_structure": "a calculated one from the Open Quantum Materials Database"}, "ground_state": {"method": "r²SCAN", "program": "dft", "energy_above_hull_meV_per_atom": 0, "magnetic_order": "none"}, "notes_on_the_results": {"notes": ["As the potential relaxes it in this supercell, without DFT, the interstitial can rest in several forms. Form A is at (0.50, 0.00, 0.52), with 4 P at 2.44 Å and 3 Si at 2.92 Å. Form B, which is 0.18 eV higher, is at (0.25, 0.30, 0.37), with 6 P at 2.60 to 2.87 Å and 2 Si at 2.68 Å. Form C, which is 0.20 eV higher, is a pair of Mg atoms 2.84 Å apart, in place of one on a site of Mg.", "For the lowest interstitial, the other forms and the other saddles, DFT's energy is that of a structure which the potential relaxed and DFT didn't, since DFT's forces on it were already small.", "The barrier isn't corrected for the strain between the defect and its periodic copies, which is often worth 0.1 eV. The potential's correction, from a cell of 320 atoms (20.4 Å), wasn't applied, since not every form and saddle could be followed into that cell.", "On the potential's interstitial and saddle, r²SCAN found forces of 0.06 eV/Å (rms). Relaxing the saddle in r²SCAN moved atoms by up to 0.12 Å. That took 1 step for the saddle.", "In the supercell the potential has 0.25 eV for the saddle that limits its own easiest path, and on the same structures, with no atom moved, a second potential, PET-OMat, has 0.17 eV.", "The search follows a limited number of forms and hops, and can miss a lower path. Of 12 candidate hops, 7 were followed to a saddle, and 3 of those proved to be several hops in a row."]}, "run_times": {"this_property": ["The learned potential PET-MAD, relaxations and nudged elastic bands for an interstitial's hops (65 atoms, at least 7 paths, minima and saddles relaxed again with 321 atoms): 8.4 min on 16 vCPUs (AMD EPYC).", "The learned potential PET-MAD, finite-difference Hessian to precondition DFT's steps, 7 runs (65 atoms): 38 to 41 s each on 4 vCPUs (Intel Xeon), summing to 4.6 min.", "r²SCAN single point, 8 runs (65 atoms, 1 k-point, charged cell): 9 to 12 s each on 4 vCPUs (AMD EPYC), summing to 86 s.", "Together these used 2.6 vCPU-hours."]}}